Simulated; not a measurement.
{"material": "amorphous BeHfO₃ on 4H-SiC", "family": "amorphous insulators on GaN and silicon carbide", "design": {"channel": "4H-SiC", "host": "Hf", "guest": "Be", "share": 0.5, "nitrogen": 0}, "what": "one periodic stack of amorphous BeHfO₃ and 4H-SiC(0001), with two interfaces", "formula": "Be22Hf22C120H24O78Si120", "method": "Quenched from the melt with the learned potential PET-MAD, and partly relaxed in r²SCAN with the channel's inner planes held. The barriers use this stack's line-up, HSE06 edges for the channel, and dielectric-dependent PBE0 edges for the vibrating glass. The channel is two mirrored halves, whose backs are capped with hydrogen and face each other across a gap.", "check_against_measurements": {"summary": "Barriers for holes were compared with 18 photoemission values from three groups, mostly of simple oxides on GaN. A change of insulator within one group's values was 0.63 eV off, against 1.03 eV for predicting no change, but among the metal oxides alone it was hardly better than predicting no change. Barriers for electrons failed the same check (1.6 eV off, no better than no change), and oxynitrides, the interface's own dipole and the other properties are unchecked.", "properties": {"barrier for holes": {"bar": "missed, with an error in a change of 0.63 eV, where 0.5 was allowed and predicting no change gives 1.03", "least_change_taken_as_resolved": "0.65 eV"}}, "failed": {"barrier for electrons": "an error in a change of 1.63 eV, against a bar of 0.50 and 1.60 for predicting no change"}}, "known_limit": "Against 12 measured cases on GaN and SiC, ten of this method's conduction edges were within about 0.8 eV, as often high as low. MgO's was about 3 eV too low, and that of an oxide of Al and Ti 1.5 eV too high. So a change in the barrier for electrons between insulators was no better than predicting none.", "caveats": ["By our own rule, a cell is partly crystallised if its cations' strongest Bragg peak is over half a perfect crystal's. Glassy ones have 0.15 to 0.4 of it, and some lie between.", "The hybrid's gaps of these glasses can miss those of real films by about 2 eV either way. Silica's is 9.9 eV against a measured 8.9 (Afanas'ev and Stesmans, 2000), and MgO's barriers on GaN are 2.3 eV for holes and 0.1 for electrons, against a measured 1.2 and 2.8 (Supardan and colleagues, 2019)."], "against_photoemission": "This very pair wasn't compared. In the check's Al₂Hf₂O₇ on 4H-SiC, the insulator's conduction edge over the channel's valence edge is 0.24 eV below one group's measured value, and the barrier for holes is 1.01 eV above one group's measured value. In the check's HfO₂ on 4H-SiC, the insulator's conduction edge over the channel's valence edge is 0.23 eV above one group's measured value, and the barrier for holes is 0.57 eV above one group's measured value. This design may miss by another amount.", "quench_ps": 13.8, "partly_crystallised": false, "strongest_bragg_peak_of_the_cations": 0.175, "barriers_ev": {"electrons": 0.762, "holes": 2.646}, "r2scan_gap_at_one_k_point_ev": 2.081, "largest_force_left_ev_angstrom": 0.075, "structure_from_learned_potential": {"lattice_angstrom": [[9.228, 5.328, 0.0], [-9.228, 5.328, 0.0], [0.0, 0.0, 44.068]], "sites_fractional": [["Si", 0.9995, 0.5063, 0.621], ["Si", 0.1629, 0.8331, 0.6235], ["Si", 0.997, 0.0053, 0.6235], ["Si", 0.1686, 0.3396, 0.6226], ["Si", 0.3326, 0.6752, 0.6251], ["Si", 0.3373, 0.1721, 0.6226], ["Si", 0.5002, 0.503, 0.6221], ["Si", 0.6654, 0.835, 0.6235], ["Si", 0.4958, 0.0004, 0.6222], ["Si", 0.662, 0.3331, 0.6195], ["Si", 0.8319, 0.6721, 0.6212], ["Si", 0.833, 0.1753, 0.6221], ["C", 0.1659, 0.6705, 0.6078], ["C", 0.3293, 0.001, 0.6084], ["C", 0.1677, 0.1699, 0.6091], ["C", 0.3337, 0.5072, 0.6091], ["C", 0.5001, 0.8364, 0.6087], ["C", 0.4984, 0.336, 0.6063], ["C", 0.6659, 0.6702, 0.6076], ["C", 0.8314, 0.0052, 0.6086], ["C", 0.6638, 0.1661, 0.6071], ["C", 0.8305, 0.5033, 0.6073], ["C", 1.0, 0.8388, 0.6085], ["C", 0.0009, 0.3387, 0.6075], ["Si", 0.167, 0.6674, 0.5652], ["Si", 0.3322, 0.9999, 0.5653], ["Si", 0.1669, 0.167, 0.5655], ["Si", 0.3332, 0.5018, 0.5657], ["Si", 0.5, 0.8337, 0.5655], ["Si", 0.4994, 0.3336, 0.5643], ["Si", 0.6664, 0.6672, 0.5649], ["Si", 0.8327, 0.0009, 0.5654], ["Si", 0.666, 0.1656, 0.5646], ["Si", 0.8328, 0.5008, 0.5645], ["Si", 0.0005, 0.8347, 0.5652], ["Si", 0.0004, 0.3343, 0.5649], ["C", 0.1667, 0.5, 0.5506], ["C", 0.3333, 0.8333, 0.5506], ["C", 0.1667, 1.0, 0.5506], ["C", 0.3333, 0.3333, 0.5506], ["C", 0.5, 0.6667, 0.5506], ["C", 0.5, 0.1667, 0.5506], ["C", 0.6667, 0.5, 0.5506], ["C", 0.8333, 0.8333, 0.5506], ["C", 0.6667, 1.0, 0.5506], ["C", 0.8333, 0.3333, 0.5506], ["C", 0.0, 0.6667, 0.5506], ["C", 0.0, 0.1667, 0.5506], ["Si", 0.1667, 0.5, 0.5076], ["Si", 0.3333, 0.8333, 0.5076], ["Si", 0.1667, 1.0, 0.5076], ["Si", 0.3333, 0.3333, 0.5076], ["Si", 0.5, 0.6667, 0.5076], ["Si", 0.5, 0.1667, 0.5076], ["Si", 0.6667, 0.5, 0.5076], ["Si", 0.8333, 0.8333, 0.5076], ["Si", 0.6667, 1.0, 0.5076], ["Si", 0.8333, 0.3333, 0.5076], ["Si", 0.0, 0.6667, 0.5076], ["Si", 0.0, 0.1667, 0.5076], ["C", 0.1667, 0.6667, 0.4933], ["C", 0.3333, 0.0, 0.4933], ["C", 0.1667, 0.1667, 0.4933], ["C", 0.3333, 0.5, 0.4933], ["C", 0.5, 0.8333, 0.4933], ["C", 0.5, 0.3333, 0.4933], ["C", 0.6667, 0.6667, 0.4933], ["C", 0.8333, 0.0, 0.4933], ["C", 0.6667, 0.1667, 0.4933], ["C", 0.8333, 0.5, 0.4933], ["C", 0.0, 0.8333, 0.4933], ["C", 0.0, 0.3333, 0.4933], ["Si", 0.1667, 0.6667, 0.4504], ["Si", 0.3333, 0.0, 0.4504], ["Si", 0.1667, 0.1667, 0.4504], ["Si", 0.3333, 0.5, 0.4504], ["Si", 0.5, 0.8333, 0.4504], ["Si", 0.5, 0.3333, 0.4504], ["Si", 0.6667, 0.6667, 0.4504], ["Si", 0.8333, 0.0, 0.4504], ["Si", 0.6667, 0.1667, 0.4504], ["Si", 0.8333, 0.5, 0.4504], ["Si", 0.0, 0.8333, 0.4504], ["Si", 0.0, 0.3333, 0.4504], ["C", 1.0, 0.5, 0.4363], ["C", 0.1667, 0.8333, 0.4363], ["C", 0.0, 0.0, 0.4363], ["C", 0.1667, 0.3333, 0.4363], ["C", 0.3333, 0.6667, 0.4363], ["C", 0.3333, 0.1667, 0.4363], ["C", 0.5, 0.5, 0.4363], ["C", 0.6667, 0.8333, 0.4363], ["C", 0.5, 1.0, 0.4363], ["C", 0.6667, 0.3333, 0.4363], ["C", 0.8333, 0.6667, 0.4363], ["C", 0.8333, 0.1667, 0.4363], ["Si", 1.0, 0.5, 0.3933], ["Si", 0.1667, 0.8333, 0.3933], ["Si", 0.0, 0.0, 0.3933], ["Si", 0.1667, 0.3333, 0.3933], ["Si", 0.3333, 0.6667, 0.3933], ["Si", 0.3333, 0.1667, 0.3933], ["Si", 0.5, 0.5, 0.3933], ["Si", 0.6667, 0.8333, 0.3933], ["Si", 0.5, 1.0, 0.3933], ["Si", 0.6667, 0.3333, 0.3933], ["Si", 0.8333, 0.6667, 0.3933], ["Si", 0.8333, 0.1667, 0.3933], ["C", 0.1667, 0.6667, 0.379], ["C", 0.3333, 0.0, 0.379], ["C", 0.1667, 0.1667, 0.379], ["C", 0.3333, 0.5, 0.379], ["C", 0.5, 0.8333, 0.379], ["C", 0.5, 0.3333, 0.379], ["C", 0.6667, 0.6667, 0.379], ["C", 0.8333, 0.0, 0.379], ["C", 0.6667, 0.1667, 0.379], ["C", 0.8333, 0.5, 0.379], ["C", 0.0, 0.8333, 0.379], ["C", 0.0, 0.3333, 0.379], ["H", 0.1667, 0.6667, 0.3547], ["H", 0.3333, 0.0, 0.3547], ["H", 0.1667, 0.1667, 0.3547], ["H", 0.3333, 0.5, 0.3547], ["H", 0.5, 0.8333, 0.3547], ["H", 0.5, 0.3333, 0.3547], ["H", 0.6667, 0.6667, 0.3547], ["H", 0.8333, 0.0, 0.3547], ["H", 0.6667, 0.1667, 0.3547], ["H", 0.8333, 0.5, 0.3547], ["H", 0.0, 0.8333, 0.3547], ["H", 0.0, 0.3333, 0.3547], ["Si", 0.0044, 0.4996, 0.0018], ["Si", 0.1704, 0.8367, 0.0003], ["Si", 0.0046, 0.0005, 0.999], ["Si", 0.1688, 0.341, 0.9995], ["Si", 0.334, 0.666, 0.0006], ["Si", 0.3417, 0.171, 0.9996], ["Si", 0.5011, 0.4995, 0.9996], ["Si", 0.6726, 0.8366, 0.0007], ["Si", 0.5018, 0.0013, 0.001], ["Si", 0.6675, 0.331, 0.0014], ["Si", 0.8401, 0.6691, 0.9994], ["Si", 0.8388, 0.1677, 0.0012], ["C", 0.1694, 0.6689, 0.0145], ["C", 0.3364, 0.0026, 0.0145], ["C", 0.1712, 0.1702, 0.0118], ["C", 0.3372, 0.5028, 0.0148], ["C", 0.5026, 0.8341, 0.0137], ["C", 0.5038, 0.3354, 0.015], ["C", 0.6706, 0.6678, 0.0129], ["C", 0.8388, 0.0005, 0.0147], ["C", 0.6692, 0.1659, 0.0147], ["C", 0.8353, 0.4999, 0.0139], ["C", 0.0034, 0.8355, 0.0143], ["C", 0.0015, 0.3339, 0.0158], ["Si", 0.1672, 0.6671, 0.0573], ["Si", 0.3338, 0.0007, 0.0572], ["Si", 0.1674, 0.1673, 0.0562], ["Si", 0.3339, 0.5004, 0.0572], ["Si", 0.5003, 0.8333, 0.0571], ["Si", 0.5003, 0.3336, 0.0574], ["Si", 0.6674, 0.6668, 0.0566], ["Si", 0.8346, 0.9999, 0.0573], ["Si", 0.667, 0.1665, 0.0575], ["Si", 0.8334, 0.5, 0.0571], ["Si", 0.0003, 0.8338, 0.0571], ["Si", 0.0003, 0.3334, 0.0577], ["C", 0.1667, 0.5, 0.0713], ["C", 0.3333, 0.8333, 0.0713], ["C", 0.1667, 1.0, 0.0713], ["C", 0.3333, 0.3333, 0.0713], ["C", 0.5, 0.6667, 0.0713], ["C", 0.5, 0.1667, 0.0713], ["C", 0.6667, 0.5, 0.0713], ["C", 0.8333, 0.8333, 0.0713], ["C", 0.6667, 1.0, 0.0713], ["C", 0.8333, 0.3333, 0.0713], ["C", 0.0, 0.6667, 0.0713], ["C", 0.0, 0.1667, 0.0713], ["Si", 0.1667, 0.5, 0.1143], ["Si", 0.3333, 0.8333, 0.1143], ["Si", 0.1667, 1.0, 0.1143], ["Si", 0.3333, 0.3333, 0.1143], ["Si", 0.5, 0.6667, 0.1143], ["Si", 0.5, 0.1667, 0.1143], ["Si", 0.6667, 0.5, 0.1143], ["Si", 0.8333, 0.8333, 0.1143], ["Si", 0.6667, 1.0, 0.1143], ["Si", 0.8333, 0.3333, 0.1143], ["Si", 0.0, 0.6667, 0.1143], ["Si", 0.0, 0.1667, 0.1143], ["C", 0.1667, 0.6667, 0.1286], ["C", 0.3333, 0.0, 0.1286], ["C", 0.1667, 0.1667, 0.1286], ["C", 0.3333, 0.5, 0.1286], ["C", 0.5, 0.8333, 0.1286], ["C", 0.5, 0.3333, 0.1286], ["C", 0.6667, 0.6667, 0.1286], ["C", 0.8333, 0.0, 0.1286], ["C", 0.6667, 0.1667, 0.1286], ["C", 0.8333, 0.5, 0.1286], ["C", 0.0, 0.8333, 0.1286], ["C", 0.0, 0.3333, 0.1286], ["Si", 0.1667, 0.6667, 0.1714], ["Si", 0.3333, 0.0, 0.1714], ["Si", 0.1667, 0.1667, 0.1714], ["Si", 0.3333, 0.5, 0.1714], ["Si", 0.5, 0.8333, 0.1714], ["Si", 0.5, 0.3333, 0.1714], ["Si", 0.6667, 0.6667, 0.1714], ["Si", 0.8333, 0.0, 0.1714], ["Si", 0.6667, 0.1667, 0.1714], ["Si", 0.8333, 0.5, 0.1714], ["Si", 0.0, 0.8333, 0.1714], ["Si", 0.0, 0.3333, 0.1714], ["C", 1.0, 0.5, 0.1856], ["C", 0.1667, 0.8333, 0.1856], ["C", 0.0, 0.0, 0.1856], ["C", 0.1667, 0.3333, 0.1856], ["C", 0.3333, 0.6667, 0.1856], ["C", 0.3333, 0.1667, 0.1856], ["C", 0.5, 0.5, 0.1856], ["C", 0.6667, 0.8333, 0.1856], ["C", 0.5, 1.0, 0.1856], ["C", 0.6667, 0.3333, 0.1856], ["C", 0.8333, 0.6667, 0.1856], ["C", 0.8333, 0.1667, 0.1856], ["Si", 1.0, 0.5, 0.2285], ["Si", 0.1667, 0.8333, 0.2285], ["Si", 0.0, 0.0, 0.2285], ["Si", 0.1667, 0.3333, 0.2285], ["Si", 0.3333, 0.6667, 0.2285], ["Si", 0.3333, 0.1667, 0.2285], ["Si", 0.5, 0.5, 0.2285], ["Si", 0.6667, 0.8333, 0.2285], ["Si", 0.5, 1.0, 0.2285], ["Si", 0.6667, 0.3333, 0.2285], ["Si", 0.8333, 0.6667, 0.2285], ["Si", 0.8333, 0.1667, 0.2285], ["C", 0.1667, 0.6667, 0.2429], ["C", 0.3333, 0.0, 0.2429], ["C", 0.1667, 0.1667, 0.2429], ["C", 0.3333, 0.5, 0.2429], ["C", 0.5, 0.8333, 0.2429], ["C", 0.5, 0.3333, 0.2429], ["C", 0.6667, 0.6667, 0.2429], ["C", 0.8333, 0.0, 0.2429], ["C", 0.6667, 0.1667, 0.2429], ["C", 0.8333, 0.5, 0.2429], ["C", 0.0, 0.8333, 0.2429], ["C", 0.0, 0.3333, 0.2429], ["H", 0.1667, 0.6667, 0.2671], ["H", 0.3333, 0.0, 0.2671], ["H", 0.1667, 0.1667, 0.2671], ["H", 0.3333, 0.5, 0.2671], ["H", 0.5, 0.8333, 0.2671], ["H", 0.5, 0.3333, 0.2671], ["H", 0.6667, 0.6667, 0.2671], ["H", 0.8333, 0.0, 0.2671], ["H", 0.6667, 0.1667, 0.2671], ["H", 0.8333, 0.5, 0.2671], ["H", 0.0, 0.8333, 0.2671], ["H", 0.0, 0.3333, 0.2671], ["O", 0.8045, 0.5876, 0.8631], ["O", 0.9634, 0.3057, 0.7198], ["O", 0.3221, 0.8589, 0.7128], ["Hf", 0.0032, 0.693, 0.8354], ["Be", 0.9526, 0.9429, 0.8195], ["Hf", 0.8417, 0.4837, 0.9385], ["O", 0.5278, 0.6837, 0.9097], ["O", 0.1422, 0.4974, 0.9114], ["Be", 0.512, 0.1632, 0.6718], ["O", 0.9751, 0.5055, 0.6581], ["O", 0.4912, 0.1834, 0.9135], ["O", 0.4077, 0.8402, 0.8434], ["Be", 0.119, 0.02, 0.7232], ["Be", 0.4239, 0.3959, 0.7736], ["O", 0.8938, 0.5119, 0.8096], ["O", 0.3287, 0.6685, 0.9628], ["O", 0.5899, 0.3381, 0.8312], ["Hf", 0.6533, 0.7041, 0.7756], ["Hf", 0.6674, 0.3661, 0.8753], ["O", 0.6637, 0.0056, 0.9154], ["O", 0.851, 0.0019, 0.8366], ["O", 0.1718, 0.1782, 0.8613], ["O", 0.3372, 0.0811, 0.8492], ["O", 0.6756, 0.8515, 0.9629], ["Be", 0.7591, 0.972, 0.7365], ["O", 0.8184, 0.4289, 0.6998], ["O", 0.8629, 0.8488, 0.9103], ["Be", 0.5078, 0.1527, 0.9491], ["Be", 0.9221, 0.4267, 0.7235], ["Be", 0.3316, 0.845, 0.6744], ["O", 0.5005, 0.4894, 0.6583], ["O", 0.9788, 0.0104, 0.6605], ["O", 0.4764, 0.963, 0.7734], ["Hf", 0.4983, 0.8269, 0.9376], ["O", 0.1648, 0.3707, 0.9642], ["O", 0.848, 0.1605, 0.9646], ["Be", 0.3039, 0.5292, 0.7718], ["Hf", 0.6413, 0.4042, 0.7254], ["Be", 0.1499, 0.4964, 0.8394], ["O", 0.8452, 0.2113, 0.6596], ["O", 0.1927, 0.9594, 0.8971], ["O", 0.9975, 0.9882, 0.9608], ["Hf", 0.7084, 0.6786, 0.8888], ["Hf", 0.935, 0.1864, 0.8129], ["Be", 0.2373, 0.7085, 0.7278], ["O", 0.6768, 0.5006, 0.9156], ["O", 0.5972, 0.4918, 0.7689], ["O", 0.6584, 0.3089, 0.6565], ["O", 0.8609, 0.6668, 0.9624], ["O", 0.449, 0.617, 0.7916], ["O", 0.9208, 0.1719, 0.9007], ["O", 0.2038, 0.5504, 0.8067], ["O", 0.4419, 0.364, 0.7105], ["Hf", 0.1235, 0.3154, 0.8867], ["Hf", 0.6998, 0.3353, 0.794], ["O", 0.308, 0.4074, 0.7539], ["O", 0.011, 0.4981, 0.9642], ["Be", 0.7567, 0.1672, 0.8957], ["O", 0.05, 0.0839, 0.7971], ["O", 0.811, 0.7875, 0.8058], ["O", 0.1099, 0.6146, 0.86], ["O", 0.8336, 0.4223, 0.7552], ["Hf", 0.4213, 0.6948, 0.871], ["Hf", 0.8486, 0.0252, 0.9341], ["O", 0.5378, 0.1802, 0.7073], ["Be", 0.7139, 0.8588, 0.8276], ["Hf", 0.3837, 0.7763, 0.7987], ["Hf", 0.9738, 0.6677, 0.6902], ["Be", 0.9111, 0.2372, 0.7512], ["O", 0.5489, 0.2402, 0.7619], ["O", 0.672, 0.8234, 0.6603], ["O", 0.3323, 0.7073, 0.661], ["O", 0.1506, 0.1781, 0.7149], ["O", 0.375, 0.8203, 0.9017], ["O", 0.0042, 0.6532, 0.9133], ["Hf", 0.0515, 0.8504, 0.9299], ["Hf", 0.0512, 0.5517, 0.7761], ["O", 0.6338, 0.1509, 0.8704], ["Hf", 0.4415, 0.3483, 0.9282], ["O", 0.4921, 0.4847, 0.963], ["O", 0.1599, 0.8166, 0.6614], ["O", 0.7673, 0.6246, 0.7142], ["O", 0.6187, 0.8737, 0.8006], ["Be", 0.1543, 0.4917, 0.9474], ["O", 0.1719, 0.8491, 0.9635], ["O", 0.0386, 0.8937, 0.8435], ["O", 0.4997, 0.0058, 0.9629], ["O", 0.8064, 0.3422, 0.905], ["O", 0.8446, 0.6901, 0.6588], ["O", 0.2282, 0.051, 0.7525], ["O", 0.0118, 0.8658, 0.7096], ["O", 0.7308, 0.1747, 0.807], ["Be", 0.0907, 0.5927, 0.895], ["O", 0.2861, 0.4926, 0.8591], ["O", 0.0046, 0.3347, 0.7778], ["O", 0.6629, 0.3165, 0.9634], ["O", 0.3357, 0.2685, 0.7966], ["O", 0.3767, 0.1808, 0.9625], ["Be", 0.1603, 0.017, 0.8644], ["O", 0.2758, 0.6546, 0.7572], ["Hf", 0.4099, 0.0462, 0.7397], ["Be", 0.8204, 0.3541, 0.6688], ["Be", 0.1966, 0.1309, 0.7809], ["Hf", 0.4243, 0.0136, 0.8803], ["O", 0.1638, 0.3316, 0.6596], ["Be", 0.292, 0.3188, 0.7251], ["Hf", 0.0033, 0.1925, 0.6867], ["O", 0.0638, 0.6064, 0.7269], ["O", 0.7815, 0.0836, 0.7604], ["O", 0.8491, 0.0145, 0.7086], ["O", 0.0231, 0.3321, 0.8452], ["O", 0.4728, 0.0028, 0.6597], ["O", 0.488, 0.3951, 0.8784], ["Be", 0.6512, 0.0274, 0.785], ["Be", 0.425, 0.3492, 0.6752], ["O", 0.3733, 0.1939, 0.66], ["Hf", 0.368, 0.278, 0.8411], ["Hf", 0.7979, 0.8165, 0.6926], ["O", 0.6782, 0.805, 0.7368], ["O", 0.6188, 0.7408, 0.8546], ["O", 0.2512, 0.2987, 0.9162], ["O", 0.1442, 0.7487, 0.7996]]}, "structure_after_r2scan": {"lattice_angstrom": [[9.228, 5.328, 0.0], [-9.228, 5.328, 0.0], [0.0, 0.0, 44.068]], "sites_fractional": [["Si", 0.9977, 0.5011, 0.6204], ["Si", 0.1618, 0.8281, 0.623], ["Si", 0.9961, 1.0, 0.6225], ["Si", 0.1669, 0.3351, 0.6221], ["Si", 0.3314, 0.6694, 0.6242], ["Si", 0.3363, 0.1672, 0.6216], ["Si", 0.499, 0.4988, 0.6214], ["Si", 0.6646, 0.8303, 0.6228], ["Si", 0.4942, 0.9949, 0.6214], ["Si", 0.6607, 0.3285, 0.6193], ["Si", 0.831, 0.6673, 0.6204], ["Si", 0.8319, 0.17, 0.6213], ["C", 0.1646, 0.6658, 0.6074], ["C", 0.3282, 0.9966, 0.6079], ["C", 0.1667, 0.1661, 0.6088], ["C", 0.3324, 0.5026, 0.6087], ["C", 0.4994, 0.8319, 0.6083], ["C", 0.498, 0.3325, 0.606], ["C", 0.6651, 0.666, 0.6073], ["C", 0.8305, 0.0009, 0.6083], ["C", 0.6627, 0.1621, 0.6069], ["C", 0.829, 0.4988, 0.607], ["C", 0.9991, 0.8344, 0.6081], ["C", 0.9998, 0.3346, 0.6072], ["Si", 0.1666, 0.6664, 0.5649], ["Si", 0.3318, 0.999, 0.565], ["Si", 0.1668, 0.1663, 0.5653], ["Si", 0.3329, 0.501, 0.5655], ["Si", 0.5001, 0.8329, 0.5653], ["Si", 0.4996, 0.3332, 0.5641], ["Si", 0.6662, 0.6664, 0.5647], ["Si", 0.8324, 0.0001, 0.5651], ["Si", 0.6658, 0.1649, 0.5644], ["Si", 0.8323, 0.4999, 0.5644], ["Si", 0.0005, 0.834, 0.565], ["Si", 0.0004, 0.3337, 0.5646], ["C", 0.1667, 0.5, 0.5506], ["C", 0.3333, 0.8333, 0.5506], ["C", 0.1667, 1.0, 0.5506], ["C", 0.3333, 0.3333, 0.5506], ["C", 0.5, 0.6667, 0.5506], ["C", 0.5, 0.1667, 0.5506], ["C", 0.6667, 0.5, 0.5506], ["C", 0.8333, 0.8333, 0.5506], ["C", 0.6667, 1.0, 0.5506], ["C", 0.8333, 0.3333, 0.5506], ["C", 0.0, 0.6667, 0.5506], ["C", 0.0, 0.1667, 0.5506], ["Si", 0.1667, 0.5, 0.5076], ["Si", 0.3333, 0.8333, 0.5076], ["Si", 0.1667, 1.0, 0.5076], ["Si", 0.3333, 0.3333, 0.5076], ["Si", 0.5, 0.6667, 0.5076], ["Si", 0.5, 0.1667, 0.5076], ["Si", 0.6667, 0.5, 0.5076], ["Si", 0.8333, 0.8333, 0.5076], ["Si", 0.6667, 1.0, 0.5076], ["Si", 0.8333, 0.3333, 0.5076], ["Si", 0.0, 0.6667, 0.5076], ["Si", 0.0, 0.1667, 0.5076], ["C", 0.1667, 0.6667, 0.4933], ["C", 0.3333, 0.0, 0.4933], ["C", 0.1667, 0.1667, 0.4933], ["C", 0.3333, 0.5, 0.4933], ["C", 0.5, 0.8333, 0.4933], ["C", 0.5, 0.3333, 0.4933], ["C", 0.6667, 0.6667, 0.4933], ["C", 0.8333, 0.0, 0.4933], ["C", 0.6667, 0.1667, 0.4933], ["C", 0.8333, 0.5, 0.4933], ["C", 0.0, 0.8333, 0.4933], ["C", 0.0, 0.3333, 0.4933], ["Si", 0.1667, 0.6667, 0.4504], ["Si", 0.3333, 0.0, 0.4504], ["Si", 0.1667, 0.1667, 0.4504], ["Si", 0.3333, 0.5, 0.4504], ["Si", 0.5, 0.8333, 0.4504], ["Si", 0.5, 0.3333, 0.4504], ["Si", 0.6667, 0.6667, 0.4504], ["Si", 0.8333, 0.0, 0.4504], ["Si", 0.6667, 0.1667, 0.4504], ["Si", 0.8333, 0.5, 0.4504], ["Si", 0.0, 0.8333, 0.4504], ["Si", 0.0, 0.3333, 0.4504], ["C", 1.0, 0.5, 0.4363], ["C", 0.1667, 0.8333, 0.4363], ["C", 0.0, 0.0, 0.4363], ["C", 0.1667, 0.3333, 0.4363], ["C", 0.3333, 0.6667, 0.4363], ["C", 0.3333, 0.1667, 0.4363], ["C", 0.5, 0.5, 0.4363], ["C", 0.6667, 0.8333, 0.4363], ["C", 0.5, 1.0, 0.4363], ["C", 0.6667, 0.3333, 0.4363], ["C", 0.8333, 0.6667, 0.4363], ["C", 0.8333, 0.1667, 0.4363], ["Si", 1.0, 0.5, 0.3933], ["Si", 0.1667, 0.8333, 0.3933], ["Si", 0.0, 0.0, 0.3933], ["Si", 0.1667, 0.3333, 0.3933], ["Si", 0.3333, 0.6667, 0.3933], ["Si", 0.3333, 0.1667, 0.3933], ["Si", 0.5, 0.5, 0.3933], ["Si", 0.6667, 0.8333, 0.3933], ["Si", 0.5, 1.0, 0.3933], ["Si", 0.6667, 0.3333, 0.3933], ["Si", 0.8333, 0.6667, 0.3933], ["Si", 0.8333, 0.1667, 0.3933], ["C", 0.1667, 0.6667, 0.379], ["C", 0.3333, 0.0, 0.379], ["C", 0.1667, 0.1667, 0.379], ["C", 0.3333, 0.5, 0.379], ["C", 0.5, 0.8333, 0.379], ["C", 0.5, 0.3333, 0.379], ["C", 0.6667, 0.6667, 0.379], ["C", 0.8333, 0.0, 0.379], ["C", 0.6667, 0.1667, 0.379], ["C", 0.8333, 0.5, 0.379], ["C", 0.0, 0.8333, 0.379], ["C", 0.0, 0.3333, 0.379], ["H", 0.1667, 0.6667, 0.3547], ["H", 0.3333, 0.0, 0.3547], ["H", 0.1667, 0.1667, 0.3547], ["H", 0.3333, 0.5, 0.3547], ["H", 0.5, 0.8333, 0.3547], ["H", 0.5, 0.3333, 0.3547], ["H", 0.6667, 0.6667, 0.3547], ["H", 0.8333, 0.0, 0.3547], ["H", 0.6667, 0.1667, 0.3547], ["H", 0.8333, 0.5, 0.3547], ["H", 0.0, 0.8333, 0.3547], ["H", 0.0, 0.3333, 0.3547], ["Si", 0.0018, 0.4977, 0.0017], ["Si", 0.1689, 0.8349, 0.0002], ["Si", 0.0029, 0.9994, 0.9991], ["Si", 0.1667, 0.3395, 0.9993], ["Si", 0.3342, 0.666, 0.0006], ["Si", 0.3388, 0.1692, 0.0], ["Si", 0.4984, 0.4973, 0.9993], ["Si", 0.671, 0.8359, 0.0005], ["Si", 0.5002, 0.9996, 0.0011], ["Si", 0.6649, 0.3293, 0.0016], ["Si", 0.8377, 0.6678, 0.9993], ["Si", 0.8375, 0.167, 0.0011], ["C", 0.1676, 0.6671, 0.0142], ["C", 0.3347, 0.0009, 0.0146], ["C", 0.1693, 0.1692, 0.0119], ["C", 0.3354, 0.5011, 0.0146], ["C", 0.5023, 0.8339, 0.0142], ["C", 0.5019, 0.3342, 0.0151], ["C", 0.6685, 0.6664, 0.0126], ["C", 0.8373, 0.9998, 0.0145], ["C", 0.6682, 0.1649, 0.0147], ["C", 0.8335, 0.4988, 0.0138], ["C", 0.0018, 0.834, 0.0142], ["C", 0.0002, 0.3329, 0.0157], ["Si", 0.1668, 0.6666, 0.0572], ["Si", 0.3334, 0.0002, 0.0573], ["Si", 0.1671, 0.1672, 0.0563], ["Si", 0.3336, 0.5, 0.057], ["Si", 0.5004, 0.8334, 0.0572], ["Si", 0.5, 0.3335, 0.0574], ["Si", 0.6669, 0.6665, 0.0565], ["Si", 0.8343, 0.9997, 0.0572], ["Si", 0.6669, 0.1662, 0.0574], ["Si", 0.833, 0.4997, 0.0571], ["Si", 1.0, 0.8335, 0.057], ["Si", 0.0001, 0.3332, 0.0577], ["C", 0.1667, 0.5, 0.0713], ["C", 0.3333, 0.8333, 0.0713], ["C", 0.1667, 1.0, 0.0713], ["C", 0.3333, 0.3333, 0.0713], ["C", 0.5, 0.6667, 0.0713], ["C", 0.5, 0.1667, 0.0713], ["C", 0.6667, 0.5, 0.0713], ["C", 0.8333, 0.8333, 0.0713], ["C", 0.6667, 1.0, 0.0713], ["C", 0.8333, 0.3333, 0.0713], ["C", 0.0, 0.6667, 0.0713], ["C", 0.0, 0.1667, 0.0713], ["Si", 0.1667, 0.5, 0.1143], ["Si", 0.3333, 0.8333, 0.1143], ["Si", 0.1667, 1.0, 0.1143], ["Si", 0.3333, 0.3333, 0.1143], ["Si", 0.5, 0.6667, 0.1143], ["Si", 0.5, 0.1667, 0.1143], ["Si", 0.6667, 0.5, 0.1143], ["Si", 0.8333, 0.8333, 0.1143], ["Si", 0.6667, 1.0, 0.1143], ["Si", 0.8333, 0.3333, 0.1143], ["Si", 0.0, 0.6667, 0.1143], ["Si", 0.0, 0.1667, 0.1143], ["C", 0.1667, 0.6667, 0.1286], ["C", 0.3333, 0.0, 0.1286], ["C", 0.1667, 0.1667, 0.1286], ["C", 0.3333, 0.5, 0.1286], ["C", 0.5, 0.8333, 0.1286], ["C", 0.5, 0.3333, 0.1286], ["C", 0.6667, 0.6667, 0.1286], ["C", 0.8333, 0.0, 0.1286], ["C", 0.6667, 0.1667, 0.1286], ["C", 0.8333, 0.5, 0.1286], ["C", 0.0, 0.8333, 0.1286], ["C", 0.0, 0.3333, 0.1286], ["Si", 0.1667, 0.6667, 0.1714], ["Si", 0.3333, 0.0, 0.1714], ["Si", 0.1667, 0.1667, 0.1714], ["Si", 0.3333, 0.5, 0.1714], ["Si", 0.5, 0.8333, 0.1714], ["Si", 0.5, 0.3333, 0.1714], ["Si", 0.6667, 0.6667, 0.1714], ["Si", 0.8333, 0.0, 0.1714], ["Si", 0.6667, 0.1667, 0.1714], ["Si", 0.8333, 0.5, 0.1714], ["Si", 0.0, 0.8333, 0.1714], ["Si", 0.0, 0.3333, 0.1714], ["C", 1.0, 0.5, 0.1856], ["C", 0.1667, 0.8333, 0.1856], ["C", 0.0, 0.0, 0.1856], ["C", 0.1667, 0.3333, 0.1856], ["C", 0.3333, 0.6667, 0.1856], ["C", 0.3333, 0.1667, 0.1856], ["C", 0.5, 0.5, 0.1856], ["C", 0.6667, 0.8333, 0.1856], ["C", 0.5, 1.0, 0.1856], ["C", 0.6667, 0.3333, 0.1856], ["C", 0.8333, 0.6667, 0.1856], ["C", 0.8333, 0.1667, 0.1856], ["Si", 1.0, 0.5, 0.2285], ["Si", 0.1667, 0.8333, 0.2285], ["Si", 0.0, 0.0, 0.2285], ["Si", 0.1667, 0.3333, 0.2285], ["Si", 0.3333, 0.6667, 0.2285], ["Si", 0.3333, 0.1667, 0.2285], ["Si", 0.5, 0.5, 0.2285], ["Si", 0.6667, 0.8333, 0.2285], ["Si", 0.5, 1.0, 0.2285], ["Si", 0.6667, 0.3333, 0.2285], ["Si", 0.8333, 0.6667, 0.2285], ["Si", 0.8333, 0.1667, 0.2285], ["C", 0.1667, 0.6667, 0.2429], ["C", 0.3333, 0.0, 0.2429], ["C", 0.1667, 0.1667, 0.2429], ["C", 0.3333, 0.5, 0.2429], ["C", 0.5, 0.8333, 0.2429], ["C", 0.5, 0.3333, 0.2429], ["C", 0.6667, 0.6667, 0.2429], ["C", 0.8333, 0.0, 0.2429], ["C", 0.6667, 0.1667, 0.2429], ["C", 0.8333, 0.5, 0.2429], ["C", 0.0, 0.8333, 0.2429], ["C", 0.0, 0.3333, 0.2429], ["H", 0.1667, 0.6667, 0.2671], ["H", 0.3333, 0.0, 0.2671], ["H", 0.1667, 0.1667, 0.2671], ["H", 0.3333, 0.5, 0.2671], ["H", 0.5, 0.8333, 0.2671], ["H", 0.5, 0.3333, 0.2671], ["H", 0.6667, 0.6667, 0.2671], ["H", 0.8333, 0.0, 0.2671], ["H", 0.6667, 0.1667, 0.2671], ["H", 0.8333, 0.5, 0.2671], ["H", 0.0, 0.8333, 0.2671], ["H", 0.0, 0.3333, 0.2671], ["O", 0.788, 0.5785, 0.8622], ["O", 0.9676, 0.2898, 0.7203], ["O", 0.3179, 0.8418, 0.712], ["Hf", 0.975, 0.6789, 0.8323], ["Be", 0.9602, 0.9329, 0.8198], ["Hf", 0.8303, 0.4781, 0.9385], ["O", 0.5319, 0.6848, 0.9097], ["O", 0.115, 0.4803, 0.9108], ["Be", 0.5081, 0.1499, 0.6711], ["O", 0.9705, 0.496, 0.6575], ["O", 0.4851, 0.1755, 0.9151], ["O", 0.414, 0.8223, 0.8397], ["Be", 0.1195, 0.0019, 0.7217], ["Be", 0.4214, 0.387, 0.7726], ["O", 0.8822, 0.4774, 0.8112], ["O", 0.3388, 0.6769, 0.9635], ["O", 0.5836, 0.3203, 0.8301], ["Hf", 0.6662, 0.6831, 0.7751], ["Hf", 0.661, 0.3619, 0.8743], ["O", 0.6619, 0.0058, 0.9155], ["O", 0.8527, 0.983, 0.8352], ["O", 0.1674, 0.17, 0.8598], ["O", 0.3297, 0.0626, 0.8491], ["O", 0.6754, 0.8525, 0.9626], ["Be", 0.7705, 0.9559, 0.737], ["O", 0.8175, 0.4056, 0.7001], ["O", 0.8641, 0.852, 0.9103], ["Be", 0.5035, 0.1498, 0.9504], ["Be", 0.9231, 0.4083, 0.7238], ["Be", 0.3279, 0.8327, 0.6734], ["O", 0.4996, 0.4843, 0.6577], ["O", 0.978, 0.0009, 0.6596], ["O", 0.4869, 0.9387, 0.7715], ["Hf", 0.4973, 0.8248, 0.9379], ["O", 0.1587, 0.3643, 0.9637], ["O", 0.8476, 0.1623, 0.9644], ["Be", 0.3227, 0.5234, 0.7607], ["Hf", 0.6427, 0.3838, 0.725], ["Be", 0.1396, 0.5026, 0.8406], ["O", 0.8438, 0.2015, 0.659], ["O", 0.1907, 0.9589, 0.8985], ["O", 0.995, 0.9868, 0.9609], ["Hf", 0.7088, 0.6786, 0.8903], ["Hf", 0.9401, 0.1729, 0.8128], ["Be", 0.2307, 0.6915, 0.7265], ["O", 0.6653, 0.494, 0.9151], ["O", 0.5957, 0.4705, 0.7671], ["O", 0.6561, 0.3011, 0.6565], ["O", 0.8553, 0.6642, 0.962], ["O", 0.4475, 0.5875, 0.786], ["O", 0.9154, 0.1683, 0.8996], ["O", 0.2003, 0.5678, 0.8088], ["O", 0.4486, 0.3475, 0.7085], ["Hf", 0.1185, 0.3104, 0.8851], ["Hf", 0.6974, 0.3069, 0.7944], ["O", 0.3085, 0.3867, 0.7492], ["O", 0.9992, 0.4888, 0.9639], ["Be", 0.7488, 0.1627, 0.896], ["O", 0.0528, 0.0655, 0.7962], ["O", 0.82, 0.7592, 0.8074], ["O", 0.0857, 0.6061, 0.8593], ["O", 0.8327, 0.4023, 0.7556], ["Hf", 0.4257, 0.6949, 0.8707], ["Hf", 0.8478, 0.0266, 0.9341], ["O", 0.5341, 0.1587, 0.7066], ["Be", 0.7191, 0.8365, 0.8276], ["Hf", 0.3982, 0.7518, 0.7967], ["Hf", 0.9688, 0.65, 0.6894], ["Be", 0.9248, 0.2214, 0.7517], ["O", 0.5501, 0.217, 0.7615], ["O", 0.6719, 0.8158, 0.6596], ["O", 0.3305, 0.6967, 0.6602], ["O", 0.1517, 0.1572, 0.7121], ["O", 0.3768, 0.8178, 0.9007], ["O", 0.9905, 0.6484, 0.913], ["Hf", 0.0459, 0.8463, 0.9307], ["Hf", 0.0451, 0.5389, 0.7765], ["O", 0.6251, 0.1446, 0.8705], ["Hf", 0.4323, 0.3399, 0.9284], ["O", 0.4868, 0.48, 0.9627], ["O", 0.1583, 0.8075, 0.6608], ["O", 0.7662, 0.6041, 0.7129], ["O", 0.628, 0.8439, 0.799], ["Be", 0.1144, 0.4571, 0.9458], ["O", 0.1691, 0.8443, 0.9633], ["O", 0.0384, 0.8843, 0.8449], ["O", 0.4976, 0.0041, 0.9631], ["O", 0.7987, 0.3388, 0.9048], ["O", 0.8438, 0.6803, 0.6582], ["O", 0.2314, 0.0368, 0.7509], ["O", 0.0082, 0.8503, 0.7086], ["O", 0.7289, 0.1464, 0.8069], ["Be", 0.0695, 0.5813, 0.894], ["O", 0.2773, 0.4981, 0.8607], ["O", 0.0131, 0.3208, 0.7785], ["O", 0.6565, 0.3129, 0.9636], ["O", 0.3333, 0.2551, 0.7945], ["O", 0.3703, 0.1765, 0.9629], ["Be", 0.1564, 0.0078, 0.8651], ["O", 0.2753, 0.6376, 0.7552], ["Hf", 0.4127, 0.0267, 0.7393], ["Be", 0.8175, 0.3395, 0.6683], ["Be", 0.1976, 0.1133, 0.7793], ["Hf", 0.4176, 0.0123, 0.8832], ["O", 0.1584, 0.3244, 0.6591], ["Be", 0.2952, 0.2932, 0.7218], ["Hf", 0.0022, 0.1787, 0.6856], ["O", 0.0603, 0.5881, 0.726], ["O", 0.7985, 0.0655, 0.7616], ["O", 0.8437, 0.9997, 0.7073], ["O", 0.0243, 0.3272, 0.8437], ["O", 0.4698, 0.9922, 0.6588], ["O", 0.4731, 0.3694, 0.8774], ["Be", 0.6601, 0.004, 0.7844], ["Be", 0.4335, 0.3419, 0.6734], ["O", 0.374, 0.186, 0.6589], ["Hf", 0.3628, 0.2565, 0.8393], ["Hf", 0.7955, 0.8022, 0.6913], ["O", 0.6909, 0.7888, 0.7376], ["O", 0.6194, 0.7258, 0.8541], ["O", 0.2444, 0.2921, 0.9152], ["O", 0.0866, 0.7288, 0.7933]]}, "definitions": "The barrier for holes is the channel's valence edge less the insulator's, and that for electrons is the insulator's conduction edge less the channel's. By our own rule, the glass's valence edge passes over one filled level for every 20 anions, which in oxides usually puts it 0.2 to 0.7 eV under the highest, and with nitrogen can put it further. Its conduction edge passes over up to as many empty levels that are spread over fewer than ten atoms.", "run_times": ["r²SCAN and HSE06 on the channel's crystal (8 atoms): 8 s on 16 vCPUs (Intel Xeon).", "melt, quench and vibrations of the glass with PET-MAD, 6 runs (115 atoms): 3,082 to 3,896 s each on 4 vCPUs (AMD EPYC).", "r²SCAN relaxation of the glass in the DFT code, 6 runs (115 atoms): 161 to 520 s each on 16 vCPUs (AMD EPYC, Intel Xeon).", "levels of the glass in the DFT code, once with HSE06 and twice with dielectric-dependent PBE0, 6 runs (115 atoms): 367 to 739 s each on 16 vCPUs (AMD EPYC, Intel Xeon).", "melt and quench of the insulator on the channel with PET-MAD, 10 runs (290 atoms): 1,060 to 2,230 s each on 16 vCPUs (AMD EPYC, Intel Xeon).", "r²SCAN relaxation of the stack in the DFT code, 10 runs (386 atoms): 201 to 643 s each on 16 vCPUs (AMD EPYC, Intel Xeon)."]}